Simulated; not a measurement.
{"material": "amorphous SrTiO₃ on 4H-SiC", "family": "amorphous insulators on GaN and silicon carbide", "design": {"channel": "4H-SiC", "host": "Sr", "guest": "Ti", "share": 0.5, "nitrogen": 0}, "what": "one periodic stack of amorphous SrTiO₃ and 4H-SiC(0001), with two interfaces", "formula": "Sr19Ti19C120H24O69Si120", "method": "Quenched from the melt with the learned potential PET-MAD, and partly relaxed in r²SCAN with the channel's inner planes held. The barriers use this stack's line-up, HSE06 edges for the channel, and dielectric-dependent PBE0 edges for the vibrating glass. The channel is two mirrored halves, whose backs are capped with hydrogen and face each other across a gap.", "check_against_measurements": {"summary": "Barriers for holes were compared with 18 photoemission values from three groups, mostly of simple oxides on GaN. A change of insulator within one group's values was 0.63 eV off, against 1.03 eV for predicting no change, but among the metal oxides alone it was hardly better than predicting no change. Barriers for electrons failed the same check (1.6 eV off, no better than no change), and oxynitrides, the interface's own dipole and the other properties are unchecked.", "properties": {"barrier for holes": {"bar": "missed, with an error in a change of 0.63 eV, where 0.5 was allowed and predicting no change gives 1.03", "least_change_taken_as_resolved": "0.65 eV"}}, "failed": {"barrier for electrons": "an error in a change of 1.63 eV, against a bar of 0.50 and 1.60 for predicting no change"}}, "known_limit": "Against 12 measured cases on GaN and SiC, ten of this method's conduction edges were within about 0.8 eV, as often high as low. MgO's was about 3 eV too low, and that of an oxide of Al and Ti 1.5 eV too high. So a change in the barrier for electrons between insulators was no better than predicting none.", "caveats": ["By our own rule, a cell is partly crystallised if its cations' strongest Bragg peak is over half a perfect crystal's. Glassy ones have 0.15 to 0.4 of it, and some lie between.", "The hybrid's gaps of these glasses can miss those of real films by about 2 eV either way. Silica's is 9.9 eV against a measured 8.9 (Afanas'ev and Stesmans, 2000), and MgO's barriers on GaN are 2.3 eV for holes and 0.1 for electrons, against a measured 1.2 and 2.8 (Supardan and colleagues, 2019)."], "quench_ps": 13.8, "partly_crystallised": false, "strongest_bragg_peak_of_the_cations": 0.238, "barriers_ev": {"electrons": 0.208, "holes": 2.401}, "r2scan_gap_at_one_k_point_ev": 1.709, "largest_force_left_ev_angstrom": 0.207, "structure_from_learned_potential": {"lattice_angstrom": [[9.228, 5.328, 0.0], [-9.228, 5.328, 0.0], [0.0, 0.0, 46.57]], "sites_fractional": [["Si", 0.0065, 0.4967, 0.5896], ["Si", 0.1681, 0.8332, 0.5893], ["Si", 0.0028, 0.0028, 0.5882], ["Si", 0.1792, 0.336, 0.5882], ["Si", 0.3337, 0.6687, 0.5883], ["Si", 0.3288, 0.1605, 0.589], ["Si", 0.5014, 0.5125, 0.5891], ["Si", 0.6728, 0.8406, 0.5857], ["Si", 0.4961, 0.9966, 0.5892], ["Si", 0.667, 0.3342, 0.5919], ["Si", 0.8357, 0.6689, 0.5877], ["Si", 0.8368, 0.1687, 0.5899], ["C", 0.168, 0.668, 0.5753], ["C", 0.3327, 0.9986, 0.5746], ["C", 0.1679, 0.1647, 0.5744], ["C", 0.3372, 0.5065, 0.574], ["C", 0.5019, 0.8339, 0.5745], ["C", 0.4988, 0.3368, 0.5782], ["C", 0.6706, 0.6705, 0.5744], ["C", 0.8385, 0.0044, 0.5744], ["C", 0.6664, 0.1675, 0.5767], ["C", 0.8353, 0.4995, 0.5768], ["C", 0.0025, 0.8349, 0.5753], ["C", 0.0054, 0.3317, 0.5752], ["Si", 0.1668, 0.6668, 0.5347], ["Si", 0.3331, 0.9997, 0.5345], ["Si", 0.1665, 0.166, 0.5342], ["Si", 0.3338, 0.5013, 0.5341], ["Si", 0.5, 0.8334, 0.5342], ["Si", 0.4997, 0.3338, 0.5357], ["Si", 0.667, 0.6669, 0.534], ["Si", 0.8347, 0.0015, 0.5341], ["Si", 0.6666, 0.1673, 0.5355], ["Si", 0.8335, 0.4993, 0.5353], ["Si", 0.0008, 0.8337, 0.5345], ["Si", 0.0008, 0.3329, 0.5349], ["C", 0.1667, 0.5, 0.521], ["C", 0.3333, 0.8333, 0.521], ["C", 0.1667, 1.0, 0.521], ["C", 0.3333, 0.3333, 0.521], ["C", 0.5, 0.6667, 0.521], ["C", 0.5, 0.1667, 0.521], ["C", 0.6667, 0.5, 0.521], ["C", 0.8333, 0.8333, 0.521], ["C", 0.6667, 1.0, 0.521], ["C", 0.8333, 0.3333, 0.521], ["C", 0.0, 0.6667, 0.521], ["C", 0.0, 0.1667, 0.521], ["Si", 0.1667, 0.5, 0.4803], ["Si", 0.3333, 0.8333, 0.4803], ["Si", 0.1667, 1.0, 0.4803], ["Si", 0.3333, 0.3333, 0.4803], ["Si", 0.5, 0.6667, 0.4803], ["Si", 0.5, 0.1667, 0.4803], ["Si", 0.6667, 0.5, 0.4803], ["Si", 0.8333, 0.8333, 0.4803], ["Si", 0.6667, 1.0, 0.4803], ["Si", 0.8333, 0.3333, 0.4803], ["Si", 0.0, 0.6667, 0.4803], ["Si", 0.0, 0.1667, 0.4803], ["C", 0.1667, 0.6667, 0.4668], ["C", 0.3333, 0.0, 0.4668], ["C", 0.1667, 0.1667, 0.4668], ["C", 0.3333, 0.5, 0.4668], ["C", 0.5, 0.8333, 0.4668], ["C", 0.5, 0.3333, 0.4668], ["C", 0.6667, 0.6667, 0.4668], ["C", 0.8333, 0.0, 0.4668], ["C", 0.6667, 0.1667, 0.4668], ["C", 0.8333, 0.5, 0.4668], ["C", 0.0, 0.8333, 0.4668], ["C", 0.0, 0.3333, 0.4668], ["Si", 0.1667, 0.6667, 0.4262], ["Si", 0.3333, 0.0, 0.4262], ["Si", 0.1667, 0.1667, 0.4262], ["Si", 0.3333, 0.5, 0.4262], ["Si", 0.5, 0.8333, 0.4262], ["Si", 0.5, 0.3333, 0.4262], ["Si", 0.6667, 0.6667, 0.4262], ["Si", 0.8333, 0.0, 0.4262], ["Si", 0.6667, 0.1667, 0.4262], ["Si", 0.8333, 0.5, 0.4262], ["Si", 0.0, 0.8333, 0.4262], ["Si", 0.0, 0.3333, 0.4262], ["C", 1.0, 0.5, 0.4129], ["C", 0.1667, 0.8333, 0.4129], ["C", 0.0, 0.0, 0.4129], ["C", 0.1667, 0.3333, 0.4129], ["C", 0.3333, 0.6667, 0.4129], ["C", 0.3333, 0.1667, 0.4129], ["C", 0.5, 0.5, 0.4129], ["C", 0.6667, 0.8333, 0.4129], ["C", 0.5, 1.0, 0.4129], ["C", 0.6667, 0.3333, 0.4129], ["C", 0.8333, 0.6667, 0.4129], ["C", 0.8333, 0.1667, 0.4129], ["Si", 1.0, 0.5, 0.3722], ["Si", 0.1667, 0.8333, 0.3722], ["Si", 0.0, 0.0, 0.3722], ["Si", 0.1667, 0.3333, 0.3722], ["Si", 0.3333, 0.6667, 0.3722], ["Si", 0.3333, 0.1667, 0.3722], ["Si", 0.5, 0.5, 0.3722], ["Si", 0.6667, 0.8333, 0.3722], ["Si", 0.5, 1.0, 0.3722], ["Si", 0.6667, 0.3333, 0.3722], ["Si", 0.8333, 0.6667, 0.3722], ["Si", 0.8333, 0.1667, 0.3722], ["C", 0.1667, 0.6667, 0.3586], ["C", 0.3333, 0.0, 0.3586], ["C", 0.1667, 0.1667, 0.3586], ["C", 0.3333, 0.5, 0.3586], ["C", 0.5, 0.8333, 0.3586], ["C", 0.5, 0.3333, 0.3586], ["C", 0.6667, 0.6667, 0.3586], ["C", 0.8333, 0.0, 0.3586], ["C", 0.6667, 0.1667, 0.3586], ["C", 0.8333, 0.5, 0.3586], ["C", 0.0, 0.8333, 0.3586], ["C", 0.0, 0.3333, 0.3586], ["H", 0.1667, 0.6667, 0.3357], ["H", 0.3333, 0.0, 0.3357], ["H", 0.1667, 0.1667, 0.3357], ["H", 0.3333, 0.5, 0.3357], ["H", 0.5, 0.8333, 0.3357], ["H", 0.5, 0.3333, 0.3357], ["H", 0.6667, 0.6667, 0.3357], ["H", 0.8333, 0.0, 0.3357], ["H", 0.6667, 0.1667, 0.3357], ["H", 0.8333, 0.5, 0.3357], ["H", 0.0, 0.8333, 0.3357], ["H", 0.0, 0.3333, 0.3357], ["Si", 0.9983, 0.5017, 0.002], ["Si", 0.1655, 0.8384, 0.9996], ["Si", 0.999, 0.0067, 0.9992], ["Si", 0.167, 0.3382, 0.0006], ["Si", 0.3284, 0.6659, 0.9995], ["Si", 0.3349, 0.1763, 0.9996], ["Si", 0.4991, 0.5019, 0.9998], ["Si", 0.6637, 0.837, 0.9985], ["Si", 0.5015, 0.0045, 0.0], ["Si", 0.6666, 0.3364, 0.9988], ["Si", 0.836, 0.671, 0.0011], ["Si", 0.8297, 0.1689, 0.0001], ["C", 0.1652, 0.6709, 0.0137], ["C", 0.3332, 0.005, 0.012], ["C", 0.166, 0.171, 0.0135], ["C", 0.333, 0.5028, 0.0138], ["C", 0.4968, 0.8338, 0.0127], ["C", 0.5011, 0.3377, 0.0137], ["C", 0.6667, 0.6709, 0.0121], ["C", 0.8304, 0.0018, 0.0132], ["C", 0.666, 0.1695, 0.0139], ["C", 0.8331, 0.503, 0.0141], ["C", 0.0011, 0.8402, 0.0135], ["C", 0.9985, 0.3347, 0.0135], ["Si", 0.1666, 0.6677, 0.0542], ["Si", 0.3333, 0.001, 0.0535], ["Si", 0.1667, 0.1674, 0.0539], ["Si", 0.3334, 0.5003, 0.0541], ["Si", 0.4997, 0.8333, 0.0536], ["Si", 0.5002, 0.334, 0.0539], ["Si", 0.6665, 0.6676, 0.0536], ["Si", 0.8325, 0.9999, 0.0538], ["Si", 0.6665, 0.1671, 0.054], ["Si", 0.833, 0.5002, 0.0543], ["Si", 0.0005, 0.8348, 0.054], ["Si", 0.9995, 0.3332, 0.0542], ["C", 0.1667, 0.5, 0.0675], ["C", 0.3333, 0.8333, 0.0675], ["C", 0.1667, 1.0, 0.0675], ["C", 0.3333, 0.3333, 0.0675], ["C", 0.5, 0.6667, 0.0675], ["C", 0.5, 0.1667, 0.0675], ["C", 0.6667, 0.5, 0.0675], ["C", 0.8333, 0.8333, 0.0675], ["C", 0.6667, 1.0, 0.0675], ["C", 0.8333, 0.3333, 0.0675], ["C", 0.0, 0.6667, 0.0675], ["C", 0.0, 0.1667, 0.0675], ["Si", 0.1667, 0.5, 0.1081], ["Si", 0.3333, 0.8333, 0.1081], ["Si", 0.1667, 1.0, 0.1081], ["Si", 0.3333, 0.3333, 0.1081], ["Si", 0.5, 0.6667, 0.1081], ["Si", 0.5, 0.1667, 0.1081], ["Si", 0.6667, 0.5, 0.1081], ["Si", 0.8333, 0.8333, 0.1081], ["Si", 0.6667, 1.0, 0.1081], ["Si", 0.8333, 0.3333, 0.1081], ["Si", 0.0, 0.6667, 0.1081], ["Si", 0.0, 0.1667, 0.1081], ["C", 0.1667, 0.6667, 0.1217], ["C", 0.3333, 0.0, 0.1217], ["C", 0.1667, 0.1667, 0.1217], ["C", 0.3333, 0.5, 0.1217], ["C", 0.5, 0.8333, 0.1217], ["C", 0.5, 0.3333, 0.1217], ["C", 0.6667, 0.6667, 0.1217], ["C", 0.8333, 0.0, 0.1217], ["C", 0.6667, 0.1667, 0.1217], ["C", 0.8333, 0.5, 0.1217], ["C", 0.0, 0.8333, 0.1217], ["C", 0.0, 0.3333, 0.1217], ["Si", 0.1667, 0.6667, 0.1622], ["Si", 0.3333, 0.0, 0.1622], ["Si", 0.1667, 0.1667, 0.1622], ["Si", 0.3333, 0.5, 0.1622], ["Si", 0.5, 0.8333, 0.1622], ["Si", 0.5, 0.3333, 0.1622], ["Si", 0.6667, 0.6667, 0.1622], ["Si", 0.8333, 0.0, 0.1622], ["Si", 0.6667, 0.1667, 0.1622], ["Si", 0.8333, 0.5, 0.1622], ["Si", 0.0, 0.8333, 0.1622], ["Si", 0.0, 0.3333, 0.1622], ["C", 1.0, 0.5, 0.1756], ["C", 0.1667, 0.8333, 0.1756], ["C", 0.0, 0.0, 0.1756], ["C", 0.1667, 0.3333, 0.1756], ["C", 0.3333, 0.6667, 0.1756], ["C", 0.3333, 0.1667, 0.1756], ["C", 0.5, 0.5, 0.1756], ["C", 0.6667, 0.8333, 0.1756], ["C", 0.5, 1.0, 0.1756], ["C", 0.6667, 0.3333, 0.1756], ["C", 0.8333, 0.6667, 0.1756], ["C", 0.8333, 0.1667, 0.1756], ["Si", 1.0, 0.5, 0.2163], ["Si", 0.1667, 0.8333, 0.2163], ["Si", 0.0, 0.0, 0.2163], ["Si", 0.1667, 0.3333, 0.2163], ["Si", 0.3333, 0.6667, 0.2163], ["Si", 0.3333, 0.1667, 0.2163], ["Si", 0.5, 0.5, 0.2163], ["Si", 0.6667, 0.8333, 0.2163], ["Si", 0.5, 1.0, 0.2163], ["Si", 0.6667, 0.3333, 0.2163], ["Si", 0.8333, 0.6667, 0.2163], ["Si", 0.8333, 0.1667, 0.2163], ["C", 0.1667, 0.6667, 0.2298], ["C", 0.3333, 0.0, 0.2298], ["C", 0.1667, 0.1667, 0.2298], ["C", 0.3333, 0.5, 0.2298], ["C", 0.5, 0.8333, 0.2298], ["C", 0.5, 0.3333, 0.2298], ["C", 0.6667, 0.6667, 0.2298], ["C", 0.8333, 0.0, 0.2298], ["C", 0.6667, 0.1667, 0.2298], ["C", 0.8333, 0.5, 0.2298], ["C", 0.0, 0.8333, 0.2298], ["C", 0.0, 0.3333, 0.2298], ["H", 0.1667, 0.6667, 0.2528], ["H", 0.3333, 0.0, 0.2528], ["H", 0.1667, 0.1667, 0.2528], ["H", 0.3333, 0.5, 0.2528], ["H", 0.5, 0.8333, 0.2528], ["H", 0.5, 0.3333, 0.2528], ["H", 0.6667, 0.6667, 0.2528], ["H", 0.8333, 0.0, 0.2528], ["H", 0.6667, 0.1667, 0.2528], ["H", 0.8333, 0.5, 0.2528], ["H", 0.0, 0.8333, 0.2528], ["H", 0.0, 0.3333, 0.2528], ["O", 0.8455, 0.8187, 0.7522], ["O", 0.3041, 0.6439, 0.965], ["O", 0.9994, 0.9954, 0.6244], ["Ti", 0.2864, 0.8045, 0.6537], ["O", 0.1906, 0.7246, 0.8609], ["O", 0.8337, 0.6846, 0.6238], ["O", 0.6772, 0.739, 0.6691], ["O", 0.1531, 0.8318, 0.9637], ["O", 0.208, 0.1802, 0.6757], ["O", 0.147, 0.6551, 0.9178], ["Ti", 0.0434, 0.686, 0.8838], ["Sr", 0.0493, 0.3072, 0.6525], ["O", 0.8705, 0.7577, 0.809], ["O", 0.3001, 0.9744, 0.674], ["Ti", 0.3945, 0.5343, 0.806], ["O", 0.3721, 0.2053, 0.7523], ["Sr", 0.9657, 0.3874, 0.7732], ["Sr", 0.4596, 0.3459, 0.6516], ["O", 0.3087, 0.134, 0.6241], ["O", 0.3576, 0.3477, 0.7975], ["O", 0.6948, 0.047, 0.7076], ["O", 0.5775, 0.6422, 0.7958], ["Sr", 0.4658, 0.1283, 0.84], ["O", 0.8876, 0.6046, 0.9157], ["Ti", 0.5258, 0.7275, 0.644], ["Ti", 0.8447, 0.2248, 0.7148], ["O", 0.2567, 0.7987, 0.7448], ["O", 0.2659, 0.5928, 0.7884], ["O", 0.8121, 0.5755, 0.7045], ["Ti", 0.1807, 0.5099, 0.9365], ["O", 0.0028, 0.5058, 0.9658], ["O", 0.1712, 0.1947, 0.9204], ["Sr", 0.9743, 0.0093, 0.7947], ["O", 0.5357, 0.8872, 0.7628], ["O", 0.3355, 0.1953, 0.9647], ["Ti", 0.6911, 0.4205, 0.7233], ["O", 0.0162, 0.0879, 0.8497], ["O", 0.8815, 0.5895, 0.8592], ["Sr", 0.6772, 0.6452, 0.845], ["O", 0.5761, 0.012, 0.9098], ["Sr", 0.7917, 0.7884, 0.9238], ["O", 0.06, 0.8648, 0.8894], ["Ti", 0.8452, 0.8299, 0.6463], ["O", 0.8429, 0.0421, 0.919], ["Ti", 0.0078, 0.1739, 0.9378], ["Ti", 0.6631, 0.008, 0.9423], ["Sr", 0.6508, 0.8058, 0.719], ["O", 0.6245, 0.4701, 0.7576], ["O", 0.166, 0.8307, 0.6249], ["Ti", 0.178, 0.0273, 0.6549], ["O", 0.3929, 0.6084, 0.7319], ["O", 0.7152, 0.2623, 0.8646], ["Sr", 0.7699, 0.0509, 0.8682], ["O", 0.4892, 0.4962, 0.9648], ["O", 0.8379, 0.1619, 0.6245], ["Ti", 0.3579, 0.7158, 0.7566], ["O", 0.0205, 0.2663, 0.7305], ["O", 0.3422, 0.6794, 0.6242], ["O", 0.4729, 0.972, 0.6234], ["O", 0.7599, 0.3023, 0.7388], ["Sr", 0.0433, 0.7673, 0.7187], ["Sr", 0.7065, 0.3389, 0.9167], ["Sr", 0.0924, 0.7098, 0.8109], ["O", 0.6328, 0.3916, 0.8194], ["Ti", 0.365, 0.3558, 0.9388], ["O", 0.3917, 0.5437, 0.8447], ["O", 0.0209, 0.4881, 0.6236], ["O", 0.5438, 0.3094, 0.7002], ["O", 0.1646, 0.3448, 0.9649], ["Sr", 0.4589, 0.0517, 0.7292], ["O", 0.9879, 0.872, 0.672], ["Sr", 0.2194, 0.3263, 0.8744], ["O", 0.4646, 0.8116, 0.6702], ["Sr", 0.2887, 0.0344, 0.9245], ["O", 0.8649, 0.3176, 0.6821], ["O", 0.5393, 0.1504, 0.7868], ["Sr", 0.6444, 0.1203, 0.6565], ["O", 0.5119, 0.5562, 0.624], ["Ti", 0.1203, 0.999, 0.857], ["O", 0.5168, 0.0087, 0.965], ["O", 0.6864, 0.8538, 0.6219], ["Sr", 0.4202, 0.7351, 0.8814], ["Sr", 0.8937, 0.5386, 0.6569], ["O", 0.6726, 0.3378, 0.965], ["O", 0.946, 0.4332, 0.8209], ["Ti", 0.7922, 0.6657, 0.7754], ["Ti", 0.793, 0.4112, 0.8396], ["O", 0.6631, 0.337, 0.6273], ["O", 0.2225, 0.3406, 0.6213], ["O", 0.9976, 0.0222, 0.9644], ["O", 0.1737, 0.9643, 0.8229], ["O", 0.8576, 0.6773, 0.9661], ["O", 0.0261, 0.344, 0.9191], ["O", 0.8261, 0.164, 0.9645], ["O", 0.9257, 0.612, 0.7669], ["O", 0.6662, 0.7934, 0.8809], ["Ti", 0.6229, 0.0299, 0.7924], ["Ti", 0.4942, 0.308, 0.7802], ["O", 0.659, 0.8482, 0.9626], ["O", 0.3217, 0.5017, 0.916], ["O", 0.5705, 0.971, 0.8286], ["O", 0.1509, 0.6821, 0.6759], ["Ti", 0.0027, 0.6559, 0.947], ["Sr", 0.2775, 0.3329, 0.7242], ["O", 0.4692, 0.3308, 0.9137], ["O", 0.2889, 0.1328, 0.8713], ["O", 0.8156, 0.1178, 0.7898]]}, "structure_after_r2scan": {"lattice_angstrom": [[9.228, 5.328, 0.0], [-9.228, 5.328, 0.0], [0.0, 0.0, 46.57]], "sites_fractional": [["Si", 0.0028, 0.4981, 0.5884], ["Si", 0.1667, 0.8317, 0.5887], ["Si", 0.001, 0.0007, 0.588], ["Si", 0.1745, 0.3336, 0.5889], ["Si", 0.3324, 0.6662, 0.5876], ["Si", 0.3265, 0.1581, 0.5891], ["Si", 0.4989, 0.5088, 0.5889], ["Si", 0.6695, 0.8391, 0.586], ["Si", 0.4945, 0.9953, 0.5893], ["Si", 0.6658, 0.3334, 0.5914], ["Si", 0.8336, 0.669, 0.5867], ["Si", 0.8396, 0.1712, 0.5904], ["C", 0.1672, 0.6673, 0.5749], ["C", 0.3317, 0.9979, 0.5746], ["C", 0.1661, 0.164, 0.5747], ["C", 0.3343, 0.5026, 0.5742], ["C", 0.5001, 0.8329, 0.5745], ["C", 0.4969, 0.3343, 0.5781], ["C", 0.6676, 0.6696, 0.5744], ["C", 0.8365, 0.0036, 0.575], ["C", 0.6665, 0.1665, 0.5772], ["C", 0.8325, 0.4996, 0.5761], ["C", 0.0014, 0.8341, 0.5749], ["C", 0.0045, 0.3332, 0.5751], ["Si", 0.167, 0.6668, 0.5344], ["Si", 0.3329, 0.9995, 0.5345], ["Si", 0.1662, 0.1658, 0.5344], ["Si", 0.3332, 0.5005, 0.5342], ["Si", 0.4998, 0.8333, 0.5341], ["Si", 0.4991, 0.3332, 0.5356], ["Si", 0.6663, 0.6668, 0.534], ["Si", 0.8343, 0.0013, 0.5343], ["Si", 0.6667, 0.1668, 0.5356], ["Si", 0.8328, 0.4992, 0.5349], ["Si", 0.0008, 0.8337, 0.5343], ["Si", 0.0008, 0.3329, 0.5348], ["C", 0.1667, 0.5, 0.521], ["C", 0.3333, 0.8333, 0.521], ["C", 0.1667, 1.0, 0.521], ["C", 0.3333, 0.3333, 0.521], ["C", 0.5, 0.6667, 0.521], ["C", 0.5, 0.1667, 0.521], ["C", 0.6667, 0.5, 0.521], ["C", 0.8333, 0.8333, 0.521], ["C", 0.6667, 1.0, 0.521], ["C", 0.8333, 0.3333, 0.521], ["C", 0.0, 0.6667, 0.521], ["C", 0.0, 0.1667, 0.521], ["Si", 0.1667, 0.5, 0.4803], ["Si", 0.3333, 0.8333, 0.4803], ["Si", 0.1667, 1.0, 0.4803], ["Si", 0.3333, 0.3333, 0.4803], ["Si", 0.5, 0.6667, 0.4803], ["Si", 0.5, 0.1667, 0.4803], ["Si", 0.6667, 0.5, 0.4803], ["Si", 0.8333, 0.8333, 0.4803], ["Si", 0.6667, 1.0, 0.4803], ["Si", 0.8333, 0.3333, 0.4803], ["Si", 0.0, 0.6667, 0.4803], ["Si", 0.0, 0.1667, 0.4803], ["C", 0.1667, 0.6667, 0.4668], ["C", 0.3333, 0.0, 0.4668], ["C", 0.1667, 0.1667, 0.4668], ["C", 0.3333, 0.5, 0.4668], ["C", 0.5, 0.8333, 0.4668], ["C", 0.5, 0.3333, 0.4668], ["C", 0.6667, 0.6667, 0.4668], ["C", 0.8333, 0.0, 0.4668], ["C", 0.6667, 0.1667, 0.4668], ["C", 0.8333, 0.5, 0.4668], ["C", 0.0, 0.8333, 0.4668], ["C", 0.0, 0.3333, 0.4668], ["Si", 0.1667, 0.6667, 0.4262], ["Si", 0.3333, 0.0, 0.4262], ["Si", 0.1667, 0.1667, 0.4262], ["Si", 0.3333, 0.5, 0.4262], ["Si", 0.5, 0.8333, 0.4262], ["Si", 0.5, 0.3333, 0.4262], ["Si", 0.6667, 0.6667, 0.4262], ["Si", 0.8333, 0.0, 0.4262], ["Si", 0.6667, 0.1667, 0.4262], ["Si", 0.8333, 0.5, 0.4262], ["Si", 0.0, 0.8333, 0.4262], ["Si", 0.0, 0.3333, 0.4262], ["C", 1.0, 0.5, 0.4129], ["C", 0.1667, 0.8333, 0.4129], ["C", 0.0, 0.0, 0.4129], ["C", 0.1667, 0.3333, 0.4129], ["C", 0.3333, 0.6667, 0.4129], ["C", 0.3333, 0.1667, 0.4129], ["C", 0.5, 0.5, 0.4129], ["C", 0.6667, 0.8333, 0.4129], ["C", 0.5, 1.0, 0.4129], ["C", 0.6667, 0.3333, 0.4129], ["C", 0.8333, 0.6667, 0.4129], ["C", 0.8333, 0.1667, 0.4129], ["Si", 1.0, 0.5, 0.3722], ["Si", 0.1667, 0.8333, 0.3722], ["Si", 0.0, 0.0, 0.3722], ["Si", 0.1667, 0.3333, 0.3722], ["Si", 0.3333, 0.6667, 0.3722], ["Si", 0.3333, 0.1667, 0.3722], ["Si", 0.5, 0.5, 0.3722], ["Si", 0.6667, 0.8333, 0.3722], ["Si", 0.5, 1.0, 0.3722], ["Si", 0.6667, 0.3333, 0.3722], ["Si", 0.8333, 0.6667, 0.3722], ["Si", 0.8333, 0.1667, 0.3722], ["C", 0.1667, 0.6667, 0.3586], ["C", 0.3333, 0.0, 0.3586], ["C", 0.1667, 0.1667, 0.3586], ["C", 0.3333, 0.5, 0.3586], ["C", 0.5, 0.8333, 0.3586], ["C", 0.5, 0.3333, 0.3586], ["C", 0.6667, 0.6667, 0.3586], ["C", 0.8333, 0.0, 0.3586], ["C", 0.6667, 0.1667, 0.3586], ["C", 0.8333, 0.5, 0.3586], ["C", 0.0, 0.8333, 0.3586], ["C", 0.0, 0.3333, 0.3586], ["H", 0.1667, 0.6667, 0.3357], ["H", 0.3333, 0.0, 0.3357], ["H", 0.1667, 0.1667, 0.3357], ["H", 0.3333, 0.5, 0.3357], ["H", 0.5, 0.8333, 0.3357], ["H", 0.5, 0.3333, 0.3357], ["H", 0.6667, 0.6667, 0.3357], ["H", 0.8333, 0.0, 0.3357], ["H", 0.6667, 0.1667, 0.3357], ["H", 0.8333, 0.5, 0.3357], ["H", 0.0, 0.8333, 0.3357], ["H", 0.0, 0.3333, 0.3357], ["Si", 0.9972, 0.4981, 0.0017], ["Si", 0.1669, 0.836, 0.9999], ["Si", 0.9988, 0.003, 1.0], ["Si", 0.1673, 0.3336, 0.0006], ["Si", 0.3282, 0.6615, 0.9995], ["Si", 0.3346, 0.1708, 0.9997], ["Si", 0.4991, 0.4979, 0.9992], ["Si", 0.6635, 0.8316, 0.9998], ["Si", 0.5023, 0.0013, 0.9994], ["Si", 0.6659, 0.3331, 0.9983], ["Si", 0.8371, 0.6677, 0.0015], ["Si", 0.8281, 0.164, 0.9994], ["C", 0.165, 0.6673, 0.0135], ["C", 0.3347, 0.0019, 0.0121], ["C", 0.1667, 0.1675, 0.0136], ["C", 0.3334, 0.4993, 0.0136], ["C", 0.4964, 0.8308, 0.0126], ["C", 0.5006, 0.3342, 0.0134], ["C", 0.6668, 0.6663, 0.0123], ["C", 0.8299, 0.9987, 0.0132], ["C", 0.6657, 0.1667, 0.0134], ["C", 0.8321, 0.499, 0.0141], ["C", 0.0017, 0.8374, 0.0136], ["C", 0.9979, 0.3308, 0.0128], ["Si", 0.1665, 0.6671, 0.054], ["Si", 0.3338, 0.0005, 0.0536], ["Si", 0.1669, 0.167, 0.054], ["Si", 0.3335, 0.4996, 0.054], ["Si", 0.4993, 0.8328, 0.0536], ["Si", 0.5002, 0.3335, 0.0537], ["Si", 0.6664, 0.6664, 0.0537], ["Si", 0.8323, 0.9997, 0.0538], ["Si", 0.6665, 0.1667, 0.0537], ["Si", 0.8326, 0.4993, 0.0542], ["Si", 0.0006, 0.8344, 0.0541], ["Si", 0.9991, 0.3323, 0.054], ["C", 0.1667, 0.5, 0.0675], ["C", 0.3333, 0.8333, 0.0675], ["C", 0.1667, 1.0, 0.0675], ["C", 0.3333, 0.3333, 0.0675], ["C", 0.5, 0.6667, 0.0675], ["C", 0.5, 0.1667, 0.0675], ["C", 0.6667, 0.5, 0.0675], ["C", 0.8333, 0.8333, 0.0675], ["C", 0.6667, 1.0, 0.0675], ["C", 0.8333, 0.3333, 0.0675], ["C", 0.0, 0.6667, 0.0675], ["C", 0.0, 0.1667, 0.0675], ["Si", 0.1667, 0.5, 0.1081], ["Si", 0.3333, 0.8333, 0.1081], ["Si", 0.1667, 1.0, 0.1081], ["Si", 0.3333, 0.3333, 0.1081], ["Si", 0.5, 0.6667, 0.1081], ["Si", 0.5, 0.1667, 0.1081], ["Si", 0.6667, 0.5, 0.1081], ["Si", 0.8333, 0.8333, 0.1081], ["Si", 0.6667, 1.0, 0.1081], ["Si", 0.8333, 0.3333, 0.1081], ["Si", 0.0, 0.6667, 0.1081], ["Si", 0.0, 0.1667, 0.1081], ["C", 0.1667, 0.6667, 0.1217], ["C", 0.3333, 0.0, 0.1217], ["C", 0.1667, 0.1667, 0.1217], ["C", 0.3333, 0.5, 0.1217], ["C", 0.5, 0.8333, 0.1217], ["C", 0.5, 0.3333, 0.1217], ["C", 0.6667, 0.6667, 0.1217], ["C", 0.8333, 0.0, 0.1217], ["C", 0.6667, 0.1667, 0.1217], ["C", 0.8333, 0.5, 0.1217], ["C", 0.0, 0.8333, 0.1217], ["C", 0.0, 0.3333, 0.1217], ["Si", 0.1667, 0.6667, 0.1622], ["Si", 0.3333, 0.0, 0.1622], ["Si", 0.1667, 0.1667, 0.1622], ["Si", 0.3333, 0.5, 0.1622], ["Si", 0.5, 0.8333, 0.1622], ["Si", 0.5, 0.3333, 0.1622], ["Si", 0.6667, 0.6667, 0.1622], ["Si", 0.8333, 0.0, 0.1622], ["Si", 0.6667, 0.1667, 0.1622], ["Si", 0.8333, 0.5, 0.1622], ["Si", 0.0, 0.8333, 0.1622], ["Si", 0.0, 0.3333, 0.1622], ["C", 1.0, 0.5, 0.1756], ["C", 0.1667, 0.8333, 0.1756], ["C", 0.0, 0.0, 0.1756], ["C", 0.1667, 0.3333, 0.1756], ["C", 0.3333, 0.6667, 0.1756], ["C", 0.3333, 0.1667, 0.1756], ["C", 0.5, 0.5, 0.1756], ["C", 0.6667, 0.8333, 0.1756], ["C", 0.5, 1.0, 0.1756], ["C", 0.6667, 0.3333, 0.1756], ["C", 0.8333, 0.6667, 0.1756], ["C", 0.8333, 0.1667, 0.1756], ["Si", 1.0, 0.5, 0.2163], ["Si", 0.1667, 0.8333, 0.2163], ["Si", 0.0, 0.0, 0.2163], ["Si", 0.1667, 0.3333, 0.2163], ["Si", 0.3333, 0.6667, 0.2163], ["Si", 0.3333, 0.1667, 0.2163], ["Si", 0.5, 0.5, 0.2163], ["Si", 0.6667, 0.8333, 0.2163], ["Si", 0.5, 1.0, 0.2163], ["Si", 0.6667, 0.3333, 0.2163], ["Si", 0.8333, 0.6667, 0.2163], ["Si", 0.8333, 0.1667, 0.2163], ["C", 0.1667, 0.6667, 0.2298], ["C", 0.3333, 0.0, 0.2298], ["C", 0.1667, 0.1667, 0.2298], ["C", 0.3333, 0.5, 0.2298], ["C", 0.5, 0.8333, 0.2298], ["C", 0.5, 0.3333, 0.2298], ["C", 0.6667, 0.6667, 0.2298], ["C", 0.8333, 0.0, 0.2298], ["C", 0.6667, 0.1667, 0.2298], ["C", 0.8333, 0.5, 0.2298], ["C", 0.0, 0.8333, 0.2298], ["C", 0.0, 0.3333, 0.2298], ["H", 0.1667, 0.6667, 0.2528], ["H", 0.3333, 0.0, 0.2528], ["H", 0.1667, 0.1667, 0.2528], ["H", 0.3333, 0.5, 0.2528], ["H", 0.5, 0.8333, 0.2528], ["H", 0.5, 0.3333, 0.2528], ["H", 0.6667, 0.6667, 0.2528], ["H", 0.8333, 0.0, 0.2528], ["H", 0.6667, 0.1667, 0.2528], ["H", 0.8333, 0.5, 0.2528], ["H", 0.0, 0.8333, 0.2528], ["H", 0.0, 0.3333, 0.2528], ["O", 0.8742, 0.7545, 0.7532], ["O", 0.3059, 0.6354, 0.9649], ["O", 0.9963, 0.9868, 0.6243], ["Ti", 0.2795, 0.7868, 0.6521], ["O", 0.2004, 0.6757, 0.8606], ["O", 0.8307, 0.6865, 0.6226], ["O", 0.6692, 0.7149, 0.6678], ["O", 0.1611, 0.8323, 0.9638], ["O", 0.216, 0.1606, 0.6773], ["O", 0.1524, 0.641, 0.919], ["Ti", 0.0627, 0.6572, 0.8846], ["Sr", 0.0665, 0.3637, 0.6543], ["O", 0.8904, 0.6849, 0.8085], ["O", 0.2872, 0.9439, 0.6741], ["Ti", 0.4253, 0.4696, 0.8015], ["O", 0.3901, 0.1254, 0.7452], ["Sr", 0.9266, 0.2984, 0.7767], ["Sr", 0.4562, 0.3358, 0.6522], ["O", 0.3053, 0.129, 0.6244], ["O", 0.3803, 0.2841, 0.7892], ["O", 0.7354, 0.9967, 0.7001], ["O", 0.6104, 0.5753, 0.7919], ["Sr", 0.4998, 0.0891, 0.8411], ["O", 0.8956, 0.6005, 0.916], ["Ti", 0.5237, 0.7165, 0.6448], ["Ti", 0.8531, 0.1714, 0.7144], ["O", 0.2747, 0.7301, 0.7397], ["O", 0.3034, 0.5349, 0.7848], ["O", 0.8055, 0.5386, 0.7052], ["Ti", 0.1861, 0.496, 0.9372], ["O", 0.9982, 0.5002, 0.9655], ["O", 0.1678, 0.1775, 0.92], ["Sr", 0.9829, 0.9378, 0.7958], ["O", 0.5519, 0.8211, 0.7597], ["O", 0.337, 0.1825, 0.9645], ["Ti", 0.7173, 0.3536, 0.716], ["O", 0.0408, 0.0481, 0.8478], ["O", 0.8951, 0.533, 0.863], ["Sr", 0.6963, 0.5841, 0.8454], ["O", 0.5529, 0.9409, 0.9097], ["Sr", 0.7399, 0.719, 0.9264], ["O", 0.0896, 0.8393, 0.887], ["Ti", 0.8451, 0.8303, 0.6458], ["O", 0.8355, 0.019, 0.9191], ["Ti", 0.0057, 0.1545, 0.9377], ["Ti", 0.6566, 0.9793, 0.9419], ["Sr", 0.6902, 0.7486, 0.7195], ["O", 0.6483, 0.3896, 0.754], ["O", 0.1633, 0.8262, 0.6245], ["Ti", 0.1756, 0.0106, 0.6547], ["O", 0.4178, 0.5483, 0.7267], ["O", 0.74, 0.2068, 0.8677], ["Sr", 0.7942, 0.0009, 0.8667], ["O", 0.4937, 0.4912, 0.9639], ["O", 0.853, 0.1759, 0.6251], ["Ti", 0.3768, 0.6496, 0.752], ["O", 0.0217, 0.2179, 0.7332], ["O", 0.34, 0.6731, 0.6236], ["O", 0.4708, 0.9701, 0.6235], ["O", 0.7353, 0.1996, 0.7388], ["Sr", 0.0533, 0.7082, 0.7201], ["Sr", 0.7799, 0.3278, 0.9222], ["Sr", 0.1168, 0.6545, 0.8108], ["O", 0.6766, 0.3392, 0.8209], ["Ti", 0.3644, 0.3392, 0.9392], ["O", 0.4212, 0.4811, 0.8398], ["O", 0.0096, 0.496, 0.6226], ["O", 0.5696, 0.2548, 0.6928], ["O", 0.1676, 0.3347, 0.9647], ["Sr", 0.4709, 0.9714, 0.7196], ["O", 0.9796, 0.8528, 0.6718], ["Sr", 0.2541, 0.2938, 0.8741], ["O", 0.4563, 0.801, 0.6703], ["Sr", 0.3333, 0.0201, 0.9267], ["O", 0.8579, 0.3125, 0.69], ["O", 0.5494, 0.0807, 0.7879], ["Sr", 0.6536, 0.1204, 0.6544], ["O", 0.5058, 0.5462, 0.624], ["Ti", 0.152, 0.9674, 0.8556], ["O", 0.5155, 0.0015, 0.9638], ["O", 0.6788, 0.8502, 0.6226], ["Sr", 0.4368, 0.7039, 0.8768], ["Sr", 0.8763, 0.54, 0.6552], ["O", 0.6704, 0.3337, 0.9643], ["O", 0.9789, 0.3826, 0.8237], ["Ti", 0.8093, 0.5925, 0.7751], ["Ti", 0.8255, 0.3595, 0.8434], ["O", 0.6636, 0.3373, 0.6268], ["O", 0.2065, 0.3343, 0.6225], ["O", 0.9969, 0.018, 0.9652], ["O", 0.1883, 0.9142, 0.8215], ["O", 0.862, 0.6728, 0.9665], ["O", 0.0197, 0.3316, 0.9212], ["O", 0.8188, 0.1521, 0.9634], ["O", 0.9451, 0.5409, 0.766], ["O", 0.6786, 0.7453, 0.878], ["Ti", 0.6173, 0.9497, 0.7926], ["Ti", 0.5069, 0.2266, 0.7731], ["O", 0.6549, 0.8314, 0.9637], ["O", 0.3205, 0.4851, 0.915], ["O", 0.5576, 0.891, 0.8286], ["O", 0.1427, 0.6465, 0.6729], ["Ti", 0.0102, 0.6585, 0.9472], ["Sr", 0.2758, 0.2696, 0.7272], ["O", 0.4649, 0.323, 0.9121], ["O", 0.3219, 0.1043, 0.8695], ["O", 0.8095, 0.0363, 0.7937]]}, "definitions": "The barrier for holes is the channel's valence edge less the insulator's, and that for electrons is the insulator's conduction edge less the channel's. By our own rule, the glass's valence edge passes over one filled level for every 20 anions, which in oxides usually puts it 0.2 to 0.7 eV under the highest, and with nitrogen can put it further. Its conduction edge passes over up to as many empty levels that are spread over fewer than ten atoms.", "run_times": ["r²SCAN and HSE06 on the channel's crystal (8 atoms): 8 s on 16 vCPUs (Intel Xeon).", "melt, quench and vibrations of the glass with PET-MAD, 6 runs (105 atoms): 3,037 to 3,179 s each on 4 vCPUs (AMD EPYC).", "r²SCAN relaxation of the glass in the DFT code, 6 runs (105 atoms): 158 to 1,038 s each on 16 vCPUs (AMD EPYC, Intel Xeon).", "levels of the glass in the DFT code, once with HSE06 and twice with dielectric-dependent PBE0, 6 runs (105 atoms): 430 to 1,844 s each on 16 vCPUs (AMD EPYC, Intel Xeon).", "melt and quench of the insulator on the channel with PET-MAD, 10 runs (275 atoms): 987 to 1,497 s each on 16 vCPUs (AMD EPYC).", "r²SCAN relaxation of the stack in the DFT code, 10 runs (371 atoms): 227 to 561 s each on 16 vCPUs (AMD EPYC, Intel Xeon)."]}